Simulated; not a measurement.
{"formula": "ScTi2Mo", "space_group": "P4/mmm", "property": "a calculation that gave no result", "of": {"calculation": "magnetocrystalline anisotropy", "settings": {"functional": "r2SCAN", "self-consistent": false}}, "method": {"name": "magnetocrystalline anisotropy, for the crystal as relaxed in r²SCAN", "program": "dft"}, "caution": "The crystal's structure or ground state is in some doubt; see the notes after the results.", "structure": {"cell": {"a": 3.261, "c": 6.964}, "sites": [["Sc", "1a", 0, 0, 0], ["Ti", "2h", 0.5, 0.5, 0.2983], ["Mo", "1b", 0, 0, 0.5]], "relaxed_in": "r²SCAN", "starting_structure": "a calculated one from the Alexandria database"}, "ground_state": {"method": "r²SCAN", "program": "dft", "energy_above_hull_meV_per_atom": 70, "magnetic_order": "ferrimagnetic", "kind_of_order_is_decided_in_this_method": false}, "notes_on_the_results": {"notes": ["The anisotropy is not settled, since the spins' response to spin–orbit coupling could not be solved.", "The remaining notes are on the crystal's structure and ground state.", "The magnetic order is undecided, since the lowest states are too close to rank with confidence. DFT often gives a metal weak moments that the real one lacks, so this one's may not be real."]}, "run_times": {"this_calculation": ["r²SCAN single point with force-theorem magnetic anisotropy, stopped by an error (4 atoms, 486 k-points, spin-polarised): 13 s on 16 vCPUs (AMD EPYC)."]}}